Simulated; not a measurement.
{"formula": "BaZn2(PO4)2", "space_group": "P2_1/c", "property": "electronic permittivity and Born charges", "method": {"name": "HSE06 perturbation theory, with the ions held, on the structure from r²SCAN", "program": "dft", "known_error": "In our tests of HSE06 on 19 crystals without moments, the electronic permittivity was typically 2% from the measured one, and at worst 35% too low."}, "notes": ["The indices and the reflectance, at normal incidence, hold well below the gap and above the vibrations, and the polarisability is by Clausius and Mossotti's relation. A single permittivity is a mean over directions, and the single index and the reflectance follow from the mean electronic permittivity. The principal indices are listed lowest first, and the birefringence is their spread.", "Tensors have x along a and y in the plane of a and b, and a Born tensor is that of the atom at its site's listed position, with a row for each direction of the field. An element's sites are numbered in the structure's order.", "The structure's stability wasn't tested in HSE06.", "The remaining notes are on the crystal's structure and ground state.", "The gap in r²SCAN is typically 20 to 30% too narrow, by our tests."], "values": {"electronic_permittivity": 2.55, "refractive_index": 1.6, "principal_refractive_indices": [1.587, 1.6, 1.604], "birefringence": 0.017, "reflectance_below_the_gap": 0.053, "electronic_polarisability_Å3_per_formula_unit": 15.6, "electronic_permittivity_tensor": [[2.55, 0, -0.02], [0, 2.57, 0], [-0.02, 0, 2.53]], "born_charges_e": [{"site": "Ba", "mean": 2.7, "tensor": [[2.82, 0.16, 0.02], [0.11, 2.74, -0.19], [0, -0.19, 2.53]]}, {"site": "Zn1", "mean": 2.15, "tensor": [[2.21, -0.18, 0], [0.1, 2.15, -0.06], [0.13, 0.04, 2.09]]}, {"site": "Zn2", "mean": 2.09, "tensor": [[2.01, 0.05, -0.16], [0, 2.18, 0.12], [0, 0.01, 2.09]]}, {"site": "P1", "mean": 3.37, "tensor": [[3.39, -0.08, 0.09], [0.15, 3.29, 0.1], [-0.04, -0.19, 3.43]]}, {"site": "P2", "mean": 3.44, "tensor": [[3.35, 0.32, 0.08], [-0.14, 3.56, -0.24], [-0.49, 0.13, 3.41]]}, {"site": "O1", "mean": -1.69, "tensor": [[-1.36, -0.22, 0.18], [-0.26, -2.26, -0.52], [0.17, -0.45, -1.45]]}, {"site": "O2", "mean": -1.77, "tensor": [[-1.69, -0.18, 0.54], [-0.12, -1.79, 0.42], [0.55, 0.37, -1.82]]}, {"site": "O3", "mean": -1.71, "tensor": [[-1.28, -0.12, -0.29], [-0.18, -1.73, 0.53], [-0.29, 0.65, -2.1]]}, {"site": "O4", "mean": -1.73, "tensor": [[-2.53, 0.07, -0.25], [0.01, -1.01, -0.01], [-0.21, 0.06, -1.66]]}, {"site": "O5", "mean": -1.63, "tensor": [[-2.56, -0.26, -0.3], [-0.22, -1.17, -0.04], [-0.14, -0.1, -1.15]]}, {"site": "O6", "mean": -1.74, "tensor": [[-1.71, 0.17, 0.67], [0.12, -1.45, 0.17], [0.83, 0.25, -2.06]]}, {"site": "O7", "mean": -1.76, "tensor": [[-1.32, 0.02, -0.19], [-0.12, -2.48, 0.47], [-0.09, 0.57, -1.49]]}, {"site": "O8", "mean": -1.73, "tensor": [[-1.33, 0.01, -0.39], [-0.08, -2.04, -0.69], [-0.4, -0.53, -1.81]]}]}, "structure": {"cell": {"a": 8.594, "b": 9.773, "c": 9.141, "beta": 91.41}, "sites": [["Ba", "4e", 0.2466, 0.0843, 0.1041], ["Zn", "4e", 0.085, 0.6814, 0.0586], ["Zn", "4e", 0.4271, 0.0745, 0.7102], ["P", "4e", 0.0578, 0.0888, 0.742], ["P", "4e", 0.4528, 0.7029, 0.0734], ["O", "4e", 0.0058, 0.0513, 0.3076], ["O", "4e", 0.045, 0.6328, 0.6294], ["O", "4e", 0.0521, 0.1921, 0.6159], ["O", "4e", 0.226, 0.0799, 0.8042], ["O", "4e", 0.297, 0.6528, 0.0096], ["O", "4e", 0.4216, 0.1933, 0.5443], ["O", "4e", 0.4446, 0.6462, 0.6237], ["O", "4e", 0.4947, 0.1111, 0.2962]], "relaxed_in": "r²SCAN", "starting_structure": "a measured one from the Crystallography Open Database"}, "ground_state": {"method": "r²SCAN", "program": "dft", "energy_above_hull_meV_per_atom": 0, "magnetic_order": "none"}, "run_times": {"this_property": ["HSE06 single point (52 atoms, 4 k-points): 37 s on 16 vCPUs (Intel Xeon).", "HSE06 DFPT permittivity and Born charges with their ground state (52 atoms, 4 k-points, further k-points of its own for the field's response): 3.3 min on 32 vCPUs (Intel Xeon).", "Together these used 1.9 vCPU-hours."]}}